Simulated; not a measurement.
{"formula": "Na2CeCl5", "space_group": "Cmcm", "property": "Bader charges", "method": {"name": "r²SCAN+U (U = 1 eV on Ce), with Bader's analysis of the density", "program": "our DFT code", "known_error": "In our tests on over 100 crystals, our DFT code's and VASP's mean charges of an element differed by 0.01 e in the median, and by about 0.3 e at most, in perchlorates, where our DFT code's match a calculation with all the electrons."}, "notes": ["A Bader charge is not an oxidation state: in a salt it's usually smaller, and in an alloy it also counts how the atoms share the space.", "Our own script averages the atoms' charges, and gives any maximum of the density on a bond between two like atoms of a non-metal or metalloid to those atoms.", "The remaining notes are on the crystal's structure and ground state.", "In our tests on UO₂, CeO₂ and CeF₃, the gap in r²SCAN+U was about 1 to 3 eV too narrow (against the measured gaps in Chen and Kaltsoyannis, J. Phys. Chem. C 126, 11426, 2022; Lukens et al., Chemical Science, 2023; and Itoh et al., Journal of Luminescence, 2009).", "r²SCAN+U can choose the wrong magnetic order, or give one to a crystal that really has none."], "caution": "The crystal's structure or ground state is in some doubt; see the notes after the results.", "structure": {"cell": {"a": 5.451, "b": 13.511, "c": 13.821}, "sites": [["Na", "8f", 0, 0.1457, 0.0522], ["Ce", "4c", 0, 0.8061, 0.25], ["Cl", "4c", 0, 0.251, 0.25], ["Cl", "8f", 0, 0.0447, 0.6206], ["Cl", "8f", 0, 0.3102, 0.5818]], "relaxed_in": "r²SCAN+U (U = 1 eV on Ce)", "starting_structure": "a calculated one from the Alexandria database"}, "values": {"mean_charges_e": {"Na": 0.89, "Ce": 2.11, "Cl": -0.78}, "mean_basin_volumes_Å3": {"Na": 9.8, "Ce": 20.7, "Cl": 36.9}}, "ground_state": {"method": "r²SCAN+U", "program": "our DFT code", "energy_above_hull_meV_per_atom": 68, "magnetic_order": "ferromagnetic", "kind_of_order_is_decided_in_this_method": false}, "notes_on_the_results": {"notes": ["The basins leave out 12% of the cell, where the density is under 0.001 electrons per bohr³.", "The remaining notes are on the crystal's structure and ground state.", "Another structure of this formula, one built by analogy with a form of Na₂SmCl₅, in space group Pnma, lies 31 meV per atom below the crystal.", "The magnetic order is undecided, since the lowest states are too close to rank with confidence."]}, "run_times": {"this_property": ["Our DFT code, r²SCAN+U single point with Bader charges (16 atoms, 80 k-points, spin-polarised): 84 s on 16 vCPUs (Intel Xeon)."]}}